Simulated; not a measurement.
{"reaction": "GeMeF3 → GeF3 + Me", "what": "Loss of Me from trifluoro(methyl)germane as a radical, in the gas", "ligands": {"Me": "methyl"}, "about": "Each species is calculated as one uncharged molecule in vacuum, in its lowest form found, whatever its form in a real solid, liquid or vapour. Molecules are chosen to fill series, and some have never been made.", "series": ["Loss of Me from MMeF3 as a radical, in the gas", "Loss of X from GeF3X as a radical, in the gas", "Loss of Me from GeMeZ3 as a radical, in the gas", "Loss of Me from GeMeₙF₄₋ₙ as a radical, in the gas"], "method": {"program": "The DFT code, in Gaussian basis sets, with all electrons and scalar relativity (X2C).", "structures": "Shapes, conformers and spins were searched with the learned potential OrbMol-v2. The lowest few of each spin were then relaxed in PBE0-D3(BJ), which also gave the harmonic vibrations. That used x2c-TZVPPall on C and H, and the energies' basis on other atoms.", "energies": "Single points on those structures, each with a search for lower electronic states, in x2c-TZVPPall (quadruple zeta from K on) with added diffuse functions, and with no counterpoise correction. Open shells are unrestricted, and so is a singlet where that lowers it. Each species has the spin that is lowest in ωB97M-V, which is the main method. ωB97M(2) is a double hybrid.", "CCSD(T)": "On restricted Hartree–Fock orbitals, in x2c-TZVPPall, plus MP2's change on going to x2c-QZVPPall with added diffuse functions. Hf to Hg instead have cc-pwCVTZ-PP and cc-pwCVQZ-PP, with core potentials. The valence is correlated, with any shells just under it, and the rest is frozen. It isn't extrapolated to a complete basis.", "thermal_terms": "An ideal gas at 1 bar, of rigid rotors with PBE0-D3(BJ)'s unscaled harmonic vibrations. The entropy of modes under about 100 cm⁻¹ is damped by Grimme's formula. Only one conformer counts, so entropies and free energies of floppy molecules are rough. All the methods share these terms, and the spin–orbit shift.", "charges_and_bond_orders": "Intrinsic charges and spin populations come from the DFT code's own form of intrinsic atomic orbitals, and bond orders are Wiberg–Mayer indices in similar orbitals.", "spin_orbit_coupling": "Only degenerate radicals' first-order lowering is counted, from their PBE0 orbitals, or for a free atom from the DFT code's built-in PBE atom."}, "check_against_measurements": "On 36 measured main-group bond enthalpies (nearly all to H, halogens or alkyls, and none of them to Ga or In), ωB97M-V is off by a mean of 10 kJ/mol (3.1%), and passes the marks that were set beforehand. Its changes between like molecules are 18% off, and 40 of the 40 clear ones have the right sign. The other methods' mean errors are PBE0-D3(BJ) 4.7% on 39, r²SCAN-D4 5.4% on 39, ωB97M(2) 3.3%, CCSD(T) 3.3% on 38. Cases that the two ωB97M functionals were probably fitted to don't count for those.", "check_of_the_search": "Of 139 random reactions that were searched again, with 2.5 times the effort and other random starts, 0 of 263 species and 2 of 32 saddles came out over 4 kJ/mol lower. The largest fall in a barrier was 41 kJ/mol (13%). The reaction enthalpies moved by a mean of 0.1 kJ/mol (0.04%). That leaves out 1 whose repeat hadn't ended.", "products_less_reactants": {"enthalpy_at_298_K_kJ_per_mol": {"ωB97M-V": 357.8, "PBE0-D3(BJ)": 351.5, "r²SCAN-D4": 333.5, "ωB97M(2)": 365.7, "CCSD(T)": 370.2}, "agreement": "The 5 values agree on its sign. They span 37 kJ/mol, or 10% of ωB97M-V's.", "its_parts_kJ_per_mol": {"ωB97M-V electronic energy": 373.5, "spin–orbit shift": 0.0, "PBE0-D3(BJ) zero-point energy": -20.6, "heating to 298 K": 4.9}, "PBE0-D3(BJ)_entropy_at_298_K_J_per_mol_K": 160, "ωB97M-V_Gibbs_energy_at_1_bar_kJ_per_mol": {"298 K": 310, "500 K": 277, "700 K": 244}, "D3(BJ)_dispersion's_part_of_PBE0's_value_kJ_per_mol": 5.0}, "the_broken_bond_in_PBE0-D3(BJ)": {"ligand": "Me", "distances_Å": {"Ge–C": 1.904}, "bond_order": 0.91, "relaxed_force_constant_N_per_m": 294, "ligand's_intrinsic_charge_e": -0.19, "ligand's_Bader_charge_e": -0.24, "electronic_energy_to_part_the_unrelaxed_fragments_kJ_per_mol": 395, "their_relaxation_afterwards_kJ_per_mol": {"the rest": -1, "the ligand": -27}}, "ceilings_on_the_rate": {"method": "A rough ceiling, as no path was searched: the equilibrium constant, times the rate at which the two products would rejoin if every collision of hard spheres 5 Å across did so, and at most kT/h. A barrier to rejoining, a change of spin or the need to line up makes the real rate lower, perhaps by powers of ten. It's the forward rate alone, in the high-pressure limit, so a small molecule at a reactor's pressure can be far slower, and a surface far faster. The rates aren't checked against measurements, and an error of 10 kJ/mol changes one 8-fold at 300 °C. The methods share their entropies, whose error can be tenfold too, and isn't in the spread.", "200 °C": {"log10_of_the_rate_per_s": {"ωB97M-V": -21.1, "PBE0-D3(BJ)": -20.4, "r²SCAN-D4": -18.4, "ωB97M(2)": -21.9, "CCSD(T)": -22.4}, "spread_across_methods_in_powers_of_ten": 4.1, "in_ωB97M-V": {"set_by": "the products' parting", "ΔH_kJ_per_mol": 358, "log10_of_the_prefactor_of_exp(−ΔH/RT)_per_s": 18.5}}, "300 °C": {"log10_of_the_rate_per_s": {"ωB97M-V": -14.2, "PBE0-D3(BJ)": -13.6, "r²SCAN-D4": -12.0, "ωB97M(2)": -14.9, "CCSD(T)": -15.3}, "spread_across_methods_in_powers_of_ten": 3.4, "in_ωB97M-V": {"set_by": "the products' parting", "ΔH_kJ_per_mol": 358, "log10_of_the_prefactor_of_exp(−ΔH/RT)_per_s": 18.4}}, "400 °C": {"log10_of_the_rate_per_s": {"ωB97M-V": -9.3, "PBE0-D3(BJ)": -8.9, "r²SCAN-D4": -7.5, "ωB97M(2)": -10.0, "CCSD(T)": -10.3}, "spread_across_methods_in_powers_of_ten": 2.9, "in_ωB97M-V": {"set_by": "the products' parting", "ΔH_kJ_per_mol": 357, "log10_of_the_prefactor_of_exp(−ΔH/RT)_per_s": 18.4}}}, "species": [{"species": "GeMeF3", "name": "trifluoro(methyl)germane", "formula": "CH3F3Ge", "spin": "singlet", "starts_relaxed": {"by the learned potential": 16, "by DFT, until clearly higher": 3}, "in_PBE0-D3(BJ)": {"bonds_to_the_centre": [{"ligand": "Me", "count": 1, "distances_Å": {"Ge–C": 1.904}, "bond_order": 0.91, "relaxed_force_constant_N_per_m": 294, "ligand's_intrinsic_charge_e": -0.19}, {"ligand": "F", "count": 3, "distances_Å": {"Ge–F": 1.709}, "bond_order": 0.69, "relaxed_force_constant_N_per_m": 477, "ligand's_intrinsic_charge_e": -0.54}], "angles_degrees": {"C–Ge–F": [113], "F–Ge–F": [105]}, "centre's_charge_e": {"intrinsic": 1.8, "Bader": 2.38}, "dipole_moment_D": 3.78, "highest_filled_level_eV": -10.57, "orbital_gap_eV": 9.73, "zero_point_energy_kJ_per_mol": 115.6, "entropy_at_298_K_J_per_mol_K": 335, "strongest_harmonic_infrared_bands_[cm⁻¹,km/mol]": [[237, 29], [275, 54], [738, 284], [839, 75], [1281, 10]], "atoms_Å": "Ge 0.000 0.000 0.000; C 1.868 -0.164 0.330; H 2.392 0.636 -0.191; H 2.048 -0.089 1.400; H 2.209 -1.130 -0.037; F -0.415 -0.159 -1.651; F -0.643 1.508 0.483; F -0.938 -1.172 0.817"}}, {"species": "GeF3", "name": "germanium trifluoride", "formula": "F3Ge", "spin": "doublet", "⟨S²⟩_in_ωB97M-V": 0.753, "starts_relaxed": {"by the learned potential": 16, "by DFT, until clearly higher": 3}, "in_PBE0-D3(BJ)": {"bonds_to_the_centre": [{"ligand": "F", "count": 3, "distances_Å": {"Ge–F": 1.717}, "bond_order": 0.75, "relaxed_force_constant_N_per_m": 444, "ligand's_intrinsic_charge_e": -0.51}], "angles_degrees": {"F–Ge–F": [107]}, "centre's_charge_e": {"intrinsic": 1.53, "Bader": 2.05}, "centre's_intrinsic_spin_population": 0.71, "dipole_moment_D": 2.11, "highest_filled_level_eV": -8.82, "orbital_gap_eV": 3.75, "zero_point_energy_kJ_per_mol": 16.8, "entropy_at_298_K_J_per_mol_K": 300, "strongest_harmonic_infrared_bands_[cm⁻¹,km/mol]": [[208, 19], [261, 34], [690, 32], [719, 237]], "atoms_Å": "Ge 0.000 0.000 0.000; F -0.896 -1.464 -0.061; F -1.144 1.279 -0.061; F 0.727 0.066 1.554"}}, {"species": "Me", "name": "methyl radical", "formula": "CH3", "smiles": "[CH3]", "spin": "doublet", "⟨S²⟩_in_ωB97M-V": 0.753}], "run_times": ["search over shapes, conformers and spins, with the learned potential OrbMol-v2, 3 runs (4 to 8 atoms): 14 to 18 s each on 4 vCPUs (AMD EPYC).", "PBE0-D3(BJ) relaxations and vibrations, in the DFT code, 3 runs (4 to 8 atoms): 14 to 213 s each on 4 vCPUs (AMD EPYC, Intel Xeon).", "single points in four functionals, with PBE0's charges and bond orders, in the DFT code, 3 runs (4 to 8 atoms): 15 to 68 s each on 4 vCPUs (AMD EPYC).", "CCSD(T) in a triple-zeta basis, and MP2 in a quadruple-zeta one, in the DFT code, 2 runs (4 to 8 atoms): 35 to 55 s each on 8 vCPUs (AMD EPYC).", "CCSD(T) in a triple-zeta basis, and MP2 in a quadruple-zeta one, in the DFT code (4 atoms): 4 s on 4 vCPUs (AMD EPYC).", "PBE0-D3(BJ) single points of the two unrelaxed fragments, in the DFT code (4 atoms): 6 s on 4 vCPUs (AMD EPYC)."]}